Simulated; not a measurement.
{"formula": "Na2CrSe3", "space_group": "C2/m", "property": "relaxed structure and formation energy", "method": {"name": "r²SCAN", "program": "dft", "known_error": "On magnetic metals in our tests, it missed measured formation enthalpies by 0.08 eV per atom and volumes by 2% on average. Its competing phases and elements may have used any of our builds. Put on one zero, their energies agreed within 0.13 meV per atom in nine of ten, but about one magnetic run in fifty ended in another state."}, "notes": ["A learned potential took the relaxation's first steps, and DFT finished it. No distortion of lower symmetry was looked for, except any that an order of spins or orbitals brings, so the crystal may be unstable against one.", "The hull is built from a list of measured and predicted phases of these elements, in the same method. Most of those were relaxed by a learned potential and then loosely by DFT, which in a few left the potential's cell as it was.", "In our tests the cohesive energies of 22 transition metals missed by 0.4 eV per atom on average, and a compound carries its elements' errors in proportion.", "The states at the Fermi level are averaged over about 0.1 eV.", "A label such as Na1 counts that element's sites, in the structure's order.", "The formation energy is relative to bcc Na, antiferromagnetic bcc Cr and trigonal Se.", "Our list of phases has no other structure of this formula, so none was compared.", "Without a U, r²SCAN can turn an insulating sulfide or selenide with moments into a metal, as r²SCAN did GaV₄S₈ in our tests, though most such metals had no gap in HSE06 either.", "r²SCAN can give a metal moments that are too large, or that the real one lacks, and can choose the wrong order."], "structure": {"cell": {"a": 6.63, "b": 11.534, "c": 7.223, "beta": 108.31}, "sites": [["Na", "2a", 0, 0, 0], ["Na", "2d", 0, 0.5, 0.5], ["Na", "4g", 0, 0.3467, 0], ["Cr", "4h", 0, 0.1678, 0.5], ["Se", "4i", 0.1987, 0, 0.7092], ["Se", "8j", 0.2414, 0.1873, 0.2888]], "relaxed_in": "r²SCAN", "before_relaxation": {"source": "a calculated one from the Alexandria database", "space_group": "C2/m", "cell": {"a": 6.668, "b": 11.62, "c": 7.319, "beta": 108.4}, "sites": [["Na", "2a", 0, 0, 0], ["Na", "2d", 0, 0.5, 0.5], ["Na", "4g", 0, 0.3479, 0], ["Cr", "4h", 0, 0.1681, 0.5], ["Se", "4i", 0.1916, 0, 0.7059], ["Se", "8j", 0.2384, 0.1911, 0.2927]]}}, "values": {"formation_energy_eV_per_atom": -0.969, "energy_above_hull_meV_per_atom": 100, "cohesive_energy_eV_per_atom": 3.17, "band_gap_eV": 0.0, "states_at_fermi_level_per_eV_per_atom": 0.32, "unenhanced_sommerfeld_coefficient_mJ_per_K2_per_mol_of_atoms": 0.76, "density_g_per_cm3": 4.24, "volume_Å3_per_atom": 21.85, "magnetic_order": "ferromagnetic", "kind_of_order_is_decided_in_this_method": true, "net_moment_μB_per_formula_unit": 2.06, "dimensions_of_bonding": 3, "is_polar": false, "nearest_neighbours_Å": {"Cr–Se": 2.53, "Na–Se": 2.81}, "neighbours": {"Na1": "6 Se (2 at 2.81 and 4 at 3.08 Å) [NaSe₆ octahedron, angles 76 to 104°]", "Na2": "6 Se (2 at 2.86 and 4 at 2.88 Å) [NaSe₆ octahedron, angles 83 to 97°]", "Na3": "6 Se (2 at 2.86, 2 at 2.98 and 2 at 3.11 Å) [NaSe₆ octahedron, angles 74 to 107°]", "Cr": "6 Se (2 at 2.53, 2 at 2.54 and 2 at 2.55 Å) [CrSe₆ octahedron, angles 81 to 97°]", "Se1": "2 Cr at 2.55 Å (99° apart) and 4 Na (1 at 2.81, 1 at 2.86 and 2 at 2.98 Å)", "Se2": "2 Cr at 2.53 and 2.54 Å (98° apart) and 4 Na at 2.86 to 3.11 Å"}, "shortest_distances_of_other_pairs_Å": {"Na–Na": 3.54, "Cr–Cr": 3.82, "Na–Cr": 3.83}, "lowest_mixture_of_other_formulas": [{"formula": "NaCrSe2", "space_group": "R-3m", "share_of_atoms": 0.667, "formation_energy_eV_per_atom": -1.105, "structure_is_from": "the Materials Project"}, {"formula": "Na2Se2", "space_group": "P6_3/mmc", "share_of_atoms": 0.333, "formation_energy_eV_per_atom": -0.997, "structure_is_from": "the Materials Project"}], "energy_above_that_mixture_meV_per_atom": 100}, "notes_on_the_results": {"notes": ["Through their 6 Se, Na1 and Na3 each share edges with 8 Na and 4 Cr, and corners with 2 Na (Na–Se–Na 165 to 166°) and 4 Cr. Through its 6 Se, Na2 shares edges with 6 Na and 6 Cr, and corners with 6 Na (Na–Se–Na 165 to 166°). Through its 6 Se, Cr shares edges with 9 Na and 3 Cr, and corners with 6 Na."]}, "run_times": {"relaxation_and_ground_state": ["The learned potential PET-OMat, first guess at the structure, which DFT may not use (12 atoms): 10 s on 4 vCPUs (AMD EPYC).", "r²SCAN single point, 2 runs (12 atoms): 21 s (36 k-points, spin-polarised) and 24 s (135 k-points, light settings) on 4 vCPUs (Intel Xeon).", "r²SCAN single point, 20 runs (spin-polarised): from 10 s (12 atoms, 160 k-points, light settings) to 2.1 min (48 atoms, 128 k-points) on 16 vCPUs (Intel Xeon), summing to 12 min.", "r²SCAN relaxation, 3 runs (spin-polarised): from 39 s (12 atoms, 180 k-points, 6 steps) to 85 s (48 atoms, 40 k-points, 5 steps) on 16 vCPUs (Intel Xeon), summing to 3.0 min.", "r²SCAN single point with band energies, 2 runs (12 atoms, 8×8×8 k-mesh, spin-polarised): 47 s (bands at 10 k-points) and 61 s (bands at 272 k-points) on 16 vCPUs (Intel Xeon).", "Together these used 4.5 vCPU-hours."]}}